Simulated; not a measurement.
{"formula": "Y2PdCu3Al4", "space_group": "P-4m2", "property": "orbital make-up of the electronic states", "method": {"name": "r²SCAN, with Löwdin's projections of the states", "program": "our DFT code", "known_error": "In our tests on 61 crystals, our DFT code and VASP agreed within 0.05 eV on a centre and 1 point on a share nine times in ten, but another choice of orbitals often changes a share by 10 to 60% of itself, and typically moves a centre by 0.1 eV, or by 0.3 for an early metal's d and 0.7 for a metal's p."}, "notes": ["Our DFT code projects the states on free atoms' orbitals, made orthogonal by Löwdin's method, and our own script averages over energy, so counts and shares are approximate.", "A shell's centre is the mean energy of the middle 80% of its filled states, over all its element's atoms, and its marks are the means around their 10% and 90% points. Its count includes its share of the bonds, so a formally empty shell has one too.", "Energies are from the Fermi level, and states are counted down to −12 eV, or −17 for Y 4d and Al 3p. A shell may have gaps between its marks, so its centre is a mean and needn't be a level. Weight in a distant band can pull a mark far out, and the centre too.", "Densities of states are of both spins, and are converged to about 5%, except beside narrow peaks and in dips. Those at the Fermi level are averaged over about 0.1 eV, so beside a steep edge they take in its tail.", "The rest of the states lies in shells that aren't named, such as most elements' outer s, or in no orbital, as between the atoms. Most metals' empty p shells aren't projected on, so their neighbours' counts and shares take in part of that weight.", "The d shell of Y is wide enough to take in part of the neighbours' states, so its weight in the filled states and at the Fermi level can be too high."], "structure": {"cell": {"a": 4.119, "c": 10.236}, "sites": [["Y", "2g", 0, 0.5, 0.2535], ["Pd", "1a", 0, 0, 0], ["Cu", "1b", 0.5, 0.5, 0], ["Cu", "2g", 0, 0.5, 0.6332], ["Al", "1c", 0.5, 0.5, 0.5], ["Al", "1d", 0, 0, 0.5], ["Al", "2g", 0, 0.5, 0.8676]], "relaxed_in": "r²SCAN", "starting_structure": "a calculated one from the Alexandria database"}, "values": {"filled_shells": {"Y 4d": {"electrons_per_atom": 2.1, "centre_eV": -2.13, "lower_mark_eV": -5.8, "upper_mark_eV": -0.2}, "Pd 4d": {"electrons_per_atom": 9.3, "centre_eV": -3.74, "lower_mark_eV": -5.0, "upper_mark_eV": -2.3}, "Cu 3d": {"electrons_per_atom": 9.7, "centre_eV": -3.55, "lower_mark_eV": -4.3, "upper_mark_eV": -2.7}, "Al 3p": {"electrons_per_atom": 2.4, "centre_eV": -2.77, "lower_mark_eV": -6.3, "upper_mark_eV": -0.5}}, "states_at_the_fermi_level_per_eV_per_atom": 0.47, "mean_states_per_eV_per_atom_in_ranges_from_the_fermi_level": {"−1.5 to 0 eV": 0.52, "−0.3 to 0 eV": 0.5, "0 to 0.3 eV": 0.47, "0 to 1.5 eV": 0.37}, "shares_at_the_fermi_level_percent": {"Al 3p": 39, "Y 4d": 38, "Cu 3d": 7, "Pd 4d": 5, "the rest": 12}, "states_at_the_fermi_level_per_eV_per_atom_of_its_element": {"Y 4d": 0.88, "Pd 4d": 0.24, "Cu 3d": 0.1, "Al 3p": 0.46}}, "ground_state": {"method": "r²SCAN", "program": "our DFT code", "energy_above_hull_meV_per_atom": 47, "magnetic_order": "none"}, "notes_on_the_results": {"notes": ["Within 1.5 eV of the Fermi level the density of states, per eV and atom and averaged over about 0.1 eV, is highest (0.64) at −0.75 eV. Within 1.5 eV of the Fermi level it is lowest (0.24) at the upper end of that range."]}, "run_times": {"this_property": ["Our DFT code, r²SCAN single point with density of states (10 atoms, 324 k-points, 1,792-point k-mesh for the density of states): 16 s on 16 vCPUs (AMD EPYC)."]}}